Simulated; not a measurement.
{"formula": "CuGa2AsS2", "space_group": "I-4m2", "property": "point defect", "of": {"defect": "S vacancy"}, "method": {"name": "r²SCAN supercell at one k-point, searched from several starting structures in PBEsol, corrected for its size, and set against HSE06's band edges", "program": "VASP 6.6.1, with our DFT code for the band edges and the permittivity, and pydefect 0.10.1 for the correction", "known_error": "Seven anion vacancies' levels were 0.6 eV from measured ones on average; formation energies were 0.5 eV off for Schottky and Frenkel pairs, nearly all in halides, and a like calculation of neutral oxygen vacancies was 0.8 eV off."}, "notes": ["The remaining notes are on the crystal's structure and ground state.", "r²SCAN puts Cu's and Ag's filled d levels too high, so such a compound's gap is typically 0.6 to 1.1 eV too narrow, and can close."], "caution": "Some of these results are doubtful; see the notes after them.", "values": {"host_band_gap_eV": 1.16, "stable_charges": [0, -1, -2], "transition_levels": [{"charges": "0/-1", "above_valence_band_eV": 0.6, "below_conduction_band_eV": 0.56}, {"charges": "-1/-2", "above_valence_band_eV": 1.16, "below_conduction_band_eV": 0.01}], "formation_energy_with_fermi_level_at_valence_band_top_eV": {"0": 2.12, "-1": 2.73, "-2": 3.89}, "formation_energy_with_fermi_level_in_mid_gap_eV": 2.12, "growth_for_these_energies": {"favours_the_defect": "most", "chemical_potentials_from_elements_at_0_K_eV": {"S": -1.25}, "in_equilibrium_with": ["the phases into which the crystal would decompose, in its place", "solid CuGaS₂ from the Materials Project", "solid Cu₃Ga from the Materials Project", "solid GaS from the Materials Project"]}, "opposite_growth": {"chemical_potentials_from_elements_at_0_K_eV": {"S": -0.76}, "in_equilibrium_with": ["the phases into which the crystal would decompose, in its place", "elemental As", "solid GaAs from the Materials Project", "solid CuGaS₂ from the Materials Project", "solid CuGa₅S₈ (structure by analogy)"], "adds_to_formation_energy_eV": 0.5}, "unpaired_electrons": {"0": 0, "-1": 1, "-2": 0}, "capture_of_a_carrier": {"charge_before": -1, "captures": "hole", "zero_phonon_line_eV": 0.6, "relaxation_energy_eV": 0.11, "mean_phonon_energy_meV": null, "huang_rhys_factor": null, "classical_barrier_to_nonradiative_capture_eV": null, "emission_peak_if_radiative_eV": 0.49, "emission_width_at_300_K_eV": 0.18}}, "structure": {"cell": {"a": 3.841, "c": 16.24}, "sites": [["Cu", "2a", 0, 0, 0], ["Ga", "4e", 0, 0, 0.3393], ["As", "2c", 0, 0.5, 0.25], ["S", "4f", 0, 0.5, 0.5782]], "relaxed_in": "r²SCAN", "starting_structure": "a calculated one, made by putting other elements into a structure from the Materials Project or the Crystallography Open Database and relaxing it with the learned potential PET-OMat"}, "ground_state": {"method": "r²SCAN", "program": "our DFT code", "energy_above_hull_meV_per_atom": 39, "magnetic_order": "none"}, "notes_on_the_results": {"notes": ["Charges from +2 to −2 were calculated, in a supercell of 54 atoms whose images lie 11.5 Å apart. There, at one mean-value k-point, away from Γ, VASP relaxed twelve defect structures with PBEsol, and then, with r²SCAN, the best at each charge that the defect held. A relaxation stops, often at its first step in the second functional, once it is predicted to gain under 4 meV more in the first or 8 meV in the second, and that gain is counted. One that runs out of steps may have up to 50 meV left. The size correction (after Kumagai and Oba) uses a static permittivity of 9.9 to 11.4 by axis, from our DFT code's perturbation theory with r²SCAN. That functional gives this crystal a direct gap of only 0.40 eV, so the permittivity is a rough one, from a coarse k-mesh that avoids the points of high symmetry.", "Aligned by the mean electrostatic potential, HSE06's valence-band top lies 0.57 eV below r²SCAN's, and its conduction-band bottom 0.19 eV above r²SCAN's, whose gap is 0.40 eV with the supercell's settings. Unless it is said below, a deep level stays put while those edges move, so its depth changes by that edge's shift.", "At a charge of 0, its 2 nearest Cu (at first 2.30 Å away) move about 0.7 Å inwards, and its 2 nearest Ga (at first 2.34 Å away) move about 0.35 Å inwards. At a charge of −1, with one unpaired electron and 60% of the atoms' spin on two Ga and two Cu, its 2 nearest Cu (at first 2.30 Å away) move about 0.75 Å inwards, and its 2 nearest Ga (at first 2.34 Å away) move about 0.45 Å inwards. At a charge of −2, its 2 nearest Cu (at first 2.30 Å away) move about 0.35 Å outwards, and its 2 nearest Ga (at first 2.34 Å away) move about 0.7 Å inwards.", "These energies put the crystal 39 meV per atom above its competing phases of other formulas, so it is taken as level with them, which narrows the chemical potentials' range or fixes them.", "At a charge of −1 the defect can capture a hole from the valence-band top, which frees 0.60 eV. The atoms then move, by 1.6 amu^½ Å in mass-weighted distance, and give 0.11 eV to phonons, so the emission peaks at 0.49 eV. Of that relaxation, 0.04 eV is the correction for the cell's size, mostly for the ions' polarisation beyond it. The motion and its forces are only those within the cell. They relax too little within the cell for the phonons' energy to be told from noise, but by a classical estimate the band is 0.18 eV wide at half its height at 300 K. As it came, that energy is 19 meV, for a Huang–Rhys factor of 5.9, which is only for information. The two states' parabolas cross 0.54 eV up, which is the classical barrier to capture without light. Any error in HSE06's gap passes into these energies. With so little relaxation the barrier can't be told from noise either. In our tests in GaN, this method's emission peaks were 0.15 to 0.9 eV too low.", "That near the conduction-band bottom, and at so high a charge, (−1/−2) may not lie in the gap at all, given the error of the correction for the cell's size.", "The level (−1/−2) lies inside r²SCAN's own conduction band, and would leave the gap if it moved with that edge to HSE06's. The depth of the level (−1/−2) is nearly all the valence-band top's move to HSE06's and the size correction, so it may in truth be shallow."]}, "run_times": {"this_property": ["Our DFT code, r²SCAN single point (6 atoms, 72 k-points): 6 s on 4 vCPUs (AMD EPYC).", "Our DFT code, HSE06 single point (6 atoms, 147 k-points): 26 s on 16 vCPUs (AMD EPYC).", "Our DFT code, r²SCAN single point with band energies (6 atoms, 144 k-points, bands at 4 k-points): 7 s on 4 vCPUs (AMD EPYC).", "Our DFT code, r²SCAN DFPT permittivity and Born charges with their ground state (6 atoms, 64 k-points): 2.8 min on 4 vCPUs (AMD EPYC).", "Our DFT code, r²SCAN DFPT Γ-point phonons with their ground state (6 atoms, 64 k-points): 12 min on 4 vCPUs (AMD EPYC).", "pydefect, finite-size charge corrections, 12 runs: 2 to 3 s each on 4 vCPUs, summing to 25 s.", "Its runs, timed or not, include those on the perfect crystal, and any on an element, but not those behind its hull of competing phases."]}}